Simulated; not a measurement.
{"material": "amorphous Zr₇₈Si₂₂", "family": "amorphous metals", "design": {"base": "Zr", "second": "Si", "second_percent": 22, "third": null, "third_percent": 0, "fourth": null, "fourth_percent": 0}, "nominal_atomic_percent": {"Si": 22.0, "Zr": 78.0}, "method": "The learned potential PET-MAD-S 1.6 cooled 6 melts of about 100 atoms (starting temperature 2200 to 2700 K) at 24 to 30 K/ps, with its pressure corrected to DFT's, to 45% of their starting temperature, and then to 300 K in a few ps. r²SCAN then relaxed each glass's atoms and volume at 0 K. So fast a quench leaves more disorder than a real glass has, and the composition may really crystallise or unmix. VASP then calculated the cells in r²SCAN at one k-point, without spin. A cell counts as relaxed if no force is over 0.15 eV/Å. For the moduli, our DFT code relaxed the atoms of each cell further, to a tolerance of 0.01 eV/Å, in r²SCAN at one k-point, at VASP's volume and with spin treated as in VASP. In the cells that gave moduli, atoms moved by up to 0.83 Å, so some of the moduli are of a slightly different structure from the other values'. Our DFT code then relaxed the atoms again under each of six strains, at ±1%. A cell gives no moduli if an atom then moves by over 0.15 Å. The cells that stay elastic may be stiffer than the others. One k-point is coarse for a metal, so a finer mesh could move the moduli either way. The moduli are Voigt's averages, an upper bound. Neighbours are counted within the mean of their solid-angle shells, and their means are over the atoms. The mean bond length is over all those pairs. The check against measurements used each kind of bond's median instead, and not this mean. The formation energy is from the elements' crystals and molecules, whose runs had their own cutoff and k-meshes, with no correction.", "check_against_measurements": {"summary": "Against measurements on amorphous metals, this method's mean error, and its root-mean-square error in a change, were: density 3% high and 9% (31 cases); Young's modulus 9% low and 17% (58 cases, and 2 with no value). Over amorphous materials of all sorts, they were 1% high and 2% for 50 bond lengths, and 1% high and 13% for 53 coordination numbers. No formation energy or thermal conductivity was compared. Magnetisations were compared almost only for alloys rich in Fe, Co and Ni. The spins start parallel, so a dilute alloy can keep a moment here and really be no ferromagnet, as Co₄₅Y₅₅ did, with 0.12 T. Moduli for which DFT relaxed the atoms under strain, as here, weren't compared with measurements. In those that were, a learned potential proposed how the atoms shift, which relaxes them less fully, and so gives stiffer values. So this record's method is probably further below measured moduli, on average, than that comparison shows.", "properties": {"density": {"bar": "missed, with an error in a change of 9%, against a bar of 5.5% and 80% for predicting no change", "least_change_taken_as_resolved": "10%"}, "Young's modulus": {"bar": "unchecked", "least_change_taken_as_resolved": "22%"}}}, "caution": "Some of these results are doubtful; see the notes after them.", "density_g_per_cm3": {"mean": 6.088, "standard_error": 0.007, "cells": 6}, "youngs_modulus_gpa": {"mean": 89.783, "standard_error": 3.913, "cells": 4}, "mean_coordination": {"mean": 12.073, "standard_error": 0.021, "cells": 6}, "mean_bond_length_angstrom": {"mean": 3.143, "standard_error": 0.002, "cells": 6}, "formation_energy_ev_per_atom": {"mean": -0.345, "standard_error": 0.003, "cells": 6}, "reuss_lower_bound_on_youngs_modulus_gpa": 82.073, "neighbours": {"Si": {"Si": {"number": 0.424, "median_distance_angstrom": 2.964}, "Zr": {"number": 9.098, "median_distance_angstrom": 2.827}}, "Zr": {"Si": {"number": 2.566, "median_distance_angstrom": 2.827}, "Zr": {"number": 10.226, "median_distance_angstrom": 3.258}}}, "notes_on_the_results": {"remarks": ["Cell 1 gave no elastic constants. An atom moved by over 0.15 Å under a strain of 1%, which doesn't count as elastic.", "Cell 4 gave no elastic constants. An atom moved by over 0.15 Å under a strain of 1%, which doesn't count as elastic.", "For Si–Si, over half of the pairs counted lie more than 0.4 Å beyond the sum of their covalent radii, so the figures may take in near contacts as well as bonds."]}, "run_times": ["melt and quench on the learned potential PET-MAD-S 1.6, 6 runs (100 atoms): 4,523 to 4,773 s each on 4 vCPUs (Intel Xeon).", "tight r²SCAN relaxation in our DFT code, 6 runs (100 atoms): 21 to 57 s each on 16 vCPUs (AMD EPYC).", "r²SCAN relaxations in our DFT code at a strain of each sign, 29 runs (100 atoms): 41 to 96 s each on 16 vCPUs (AMD EPYC, Intel Xeon)."]}